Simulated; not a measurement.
{"material": "amorphous InYO₃ on GaN", "family": "amorphous insulators on GaN and silicon carbide", "design": {"channel": "GaN", "host": "Y", "guest": "In", "share": 0.5, "nitrogen": 0}, "what": "one cell of amorphous InYO₃", "formula": "In21Y21O63", "method": "Quenched from the melt with the learned potential PET-MAD, which also gave the vibrations, and relaxed with its cell in r²SCAN (our DFT code). The gap with vibrations is from one snapshot, so its difference from the gap at rest is noisy. A gap is at Γ. It passes over one filled level for every 20 anions, and up to as many empty ones that are spread over fewer than ten atoms. The optical permittivity is from r²SCAN in VASP.", "check_against_measurements": {"summary": "Barriers for holes were compared with 18 photoemission values from three groups, mostly of simple oxides on GaN. A change of insulator within one group's values was 0.63 eV off, against 1.03 eV for predicting no change, but among the metal oxides alone it was hardly better than predicting no change. Barriers for electrons failed the same check (1.6 eV off, no better than no change), and oxynitrides, the interface's own dipole and the other properties are unchecked.", "properties": {"barrier for holes": {"bar": "missed, with an error in a change of 0.63 eV, where 0.5 was allowed and predicting no change gives 1.03", "least_change_taken_as_resolved": "0.65 eV"}}, "failed": {"barrier for electrons": "an error in a change of 1.63 eV, against a bar of 0.50 and 1.60 for predicting no change"}}, "known_limit": "Against 12 measured cases on GaN and SiC, ten of this method's conduction edges were within about 0.8 eV, as often high as low. MgO's was about 3 eV too low, and that of an oxide of Al and Ti 1.5 eV too high. So a change in the barrier for electrons between insulators was no better than predicting none.", "caveats": ["By our own rule, a cell is partly crystallised if its cations' strongest Bragg peak is over half a perfect crystal's. Glassy ones have 0.15 to 0.4 of it, and some lie between.", "The hybrid's gaps of these glasses can miss those of real films by about 2 eV either way. Silica's is 9.9 eV against a measured 8.9 (Afanas'ev and Stesmans, 2000), and MgO's barriers on GaN are 2.3 eV for holes and 0.1 for electrons, against a measured 1.2 and 2.8 (Supardan and colleagues, 2019)."], "quench_ps": 14.4, "partly_crystallised": true, "density_g_cm3": 5.759, "optical_permittivity_zz": 3.929, "gap_ev": {"r2scan": 2.518, "hse06": 3.461, "dielectric_dependent_pbe0": 4.231, "dielectric_dependent_pbe0_with_vibrations": 3.921}, "cations": {"In": {"anions_around": 5.286, "median_bond_angstrom": 2.146}, "Y": {"anions_around": 6.381, "median_bond_angstrom": 2.29}}, "largest_force_left_ev_angstrom": 0.045, "structure_from_learned_potential": {"lattice_angstrom": [[11.497, 0.0, 0.0], [0.0, 11.497, 0.0], [0.0, 0.0, 11.497]], "sites_fractional": [["In", 0.0327, 0.8586, 0.2817], ["O", 0.0097, 0.0076, 0.1817], ["In", 0.5236, 0.6758, 0.2942], ["Y", 0.6518, 0.9453, 0.3786], ["In", 0.4865, 0.921, 0.6272], ["Y", 0.2874, 0.1977, 0.8144], ["O", 0.7763, 0.8239, 0.659], ["Y", 0.2898, 0.7613, 0.0775], ["Y", 0.015, 0.6058, 0.0579], ["O", 0.7089, 0.8692, 0.1959], ["Y", 0.8109, 0.409, 0.5848], ["O", 0.1383, 0.5234, 0.1938], ["O", 0.4341, 0.1179, 0.6878], ["O", 0.2024, 0.2512, 0.4864], ["O", 0.8692, 0.6042, 0.6176], ["O", 0.6721, 0.1295, 0.3128], ["O", 0.6634, 0.7514, 0.3995], ["In", 0.5063, 0.2063, 0.2993], ["O", 0.0843, 0.2875, 0.2274], ["O", 0.9444, 0.7396, 0.3847], ["Y", 0.3099, 0.9239, 0.3137], ["In", 0.3621, 0.6631, 0.5929], ["O", 0.0509, 0.2286, 0.8071], ["In", 0.8744, 0.1948, 0.8359], ["In", 0.6011, 0.1918, 0.6392], ["O", 0.3563, 0.6453, 0.7834], ["Y", 0.7261, 0.9696, 0.7994], ["O", 0.3752, 0.4759, 0.611], ["O", 0.0415, 0.8356, 0.635], ["O", 0.6863, 0.6025, 0.7847], ["O", 0.9364, 0.7739, 0.1355], ["O", 0.3242, 0.1284, 0.3041], ["Y", 0.0278, 0.4366, 0.8029], ["O", 0.8378, 0.3763, 0.7948], ["In", 0.4888, 0.4642, 0.1071], ["O", 0.6861, 0.1736, 0.8155], ["Y", 0.1758, 0.3642, 0.0838], ["Y", 0.8003, 0.7013, 0.2598], ["In", 0.8423, 0.6997, 0.7852], ["O", 0.3181, 0.8545, 0.7029], ["O", 0.0053, 0.365, 0.6103], ["O", 0.8896, 0.0597, 0.7007], ["In", 0.3701, 0.927, 0.865], ["In", 0.3398, 0.1453, 0.5315], ["O", 0.3971, 0.0879, 0.9344], ["In", 0.1982, 0.9128, 0.5756], ["O", 0.5293, 0.7307, 0.6247], ["O", 0.5058, 0.5333, 0.9341], ["In", 0.8981, 0.9353, 0.5701], ["O", 0.6677, 0.0141, 0.991], ["O", 0.8555, 0.3433, 0.3565], ["O", 0.226, 0.3756, 0.7793], ["O", 0.1989, 0.7695, 0.2478], ["Y", 0.7291, 0.4122, 0.2188], ["Y", 0.1895, 0.4186, 0.5764], ["O", 0.1183, 0.519, 0.4268], ["O", 0.5078, 0.101, 0.1462], ["O", 0.1992, 0.0843, 0.6591], ["Y", 0.5372, 0.7053, 0.8393], ["Y", 0.0351, 0.6655, 0.5354], ["Y", 0.5219, 0.4333, 0.4881], ["O", 0.8345, 0.967, 0.4074], ["O", 0.9152, 0.0581, 0.9504], ["O", 0.4562, 0.815, 0.9945], ["Y", 0.1196, 0.1455, 0.3402], ["In", 0.2479, 0.6065, 0.3184], ["O", 0.9873, 0.6381, 0.865], ["O", 0.4801, 0.8536, 0.2615], ["O", 0.9866, 0.1273, 0.4715], ["O", 0.3872, 0.6106, 0.1773], ["O", 0.3693, 0.3242, 0.1018], ["In", 0.0387, 0.1791, 0.6331], ["O", 0.0312, 0.4291, 0.9892], ["In", 0.8209, 0.1642, 0.4091], ["In", 0.008, 0.4351, 0.3015], ["O", 0.7589, 0.2311, 0.5607], ["In", 0.3825, 0.4646, 0.8022], ["O", 0.1931, 0.1843, 1.0], ["In", 0.3319, 0.134, 0.1105], ["O", 0.6474, 0.3514, 0.0459], ["O", 0.787, 0.8237, 0.9077], ["O", 0.6137, 0.3836, 0.659], ["Y", 0.5659, 0.1835, 0.9703], ["O", 0.1981, 0.8807, 0.9189], ["O", 0.3738, 0.9677, 0.4904], ["Y", 0.835, 0.9292, 0.0649], ["O", 0.546, 0.3834, 0.2849], ["O", 0.261, 0.9644, 0.1302], ["O", 0.413, 0.5939, 0.4148], ["O", 0.6305, 0.0102, 0.5676], ["Y", 0.1656, 0.7156, 0.8096], ["O", 0.1302, 0.5762, 0.6793], ["O", 0.6437, 0.585, 0.1927], ["In", 0.699, 0.6775, 0.564], ["O", 0.4637, 0.3081, 0.8489], ["O", 0.4875, 0.2409, 0.4807], ["In", 0.5577, 0.9235, 0.1039], ["O", 0.8834, 0.5322, 0.2023], ["O", 0.141, 0.9576, 0.4018], ["O", 0.2301, 0.7366, 0.4951], ["Y", 0.0981, 0.0239, 0.0121], ["O", 0.1892, 0.6435, 0.9813], ["O", 0.5447, 0.9011, 0.7983], ["Y", 0.6534, 0.4188, 0.8435], ["O", 0.6889, 0.5187, 0.4703]]}, "structure_after_r2scan": {"lattice_angstrom": [[11.487, -0.011, -0.211], [-0.011, 11.485, -0.239], [-0.211, -0.239, 11.562]], "sites_fractional": [["In", 0.0344, 0.8582, 0.2801], ["O", 0.008, 0.0029, 0.1745], ["In", 0.5213, 0.6746, 0.2994], ["Y", 0.6525, 0.9421, 0.3862], ["In", 0.4854, 0.9259, 0.6319], ["Y", 0.2872, 0.199, 0.8113], ["O", 0.7771, 0.8238, 0.6694], ["Y", 0.2987, 0.7557, 0.0796], ["Y", 0.018, 0.605, 0.0612], ["O", 0.7119, 0.8688, 0.1982], ["Y", 0.8056, 0.4113, 0.598], ["O", 0.1387, 0.5233, 0.1964], ["O", 0.4375, 0.1209, 0.6864], ["O", 0.2136, 0.2571, 0.4783], ["O", 0.8689, 0.6075, 0.6175], ["O", 0.6685, 0.118, 0.3168], ["O", 0.6688, 0.7482, 0.4015], ["In", 0.509, 0.2043, 0.3009], ["O", 0.087, 0.2861, 0.2207], ["O", 0.9485, 0.7416, 0.3814], ["Y", 0.3128, 0.9296, 0.3086], ["In", 0.3608, 0.6677, 0.5993], ["O", 0.051, 0.2306, 0.8072], ["In", 0.8779, 0.1945, 0.8377], ["In", 0.6066, 0.1897, 0.6368], ["O", 0.3604, 0.6541, 0.7897], ["Y", 0.7281, 0.9702, 0.8089], ["O", 0.3731, 0.4805, 0.6132], ["O", 0.0441, 0.8372, 0.6324], ["O", 0.6874, 0.5943, 0.7805], ["O", 0.933, 0.7702, 0.1338], ["O", 0.3272, 0.1291, 0.2986], ["Y", 0.0314, 0.4368, 0.8035], ["O", 0.8386, 0.376, 0.7975], ["In", 0.4884, 0.4653, 0.103], ["O", 0.6885, 0.1737, 0.8189], ["Y", 0.1762, 0.3633, 0.0827], ["Y", 0.7997, 0.7018, 0.2563], ["In", 0.8404, 0.6956, 0.7896], ["O", 0.3183, 0.8569, 0.6962], ["O", 0.0038, 0.3649, 0.6135], ["O", 0.8907, 0.0656, 0.694], ["In", 0.3696, 0.9215, 0.8668], ["In", 0.3423, 0.1467, 0.5304], ["O", 0.3926, 0.0891, 0.9292], ["In", 0.1968, 0.914, 0.5696], ["O", 0.5307, 0.7345, 0.6275], ["O", 0.5133, 0.5388, 0.9352], ["In", 0.8923, 0.9259, 0.5765], ["O", 0.6707, 0.0183, 0.9983], ["O", 0.8547, 0.3374, 0.3425], ["O", 0.2264, 0.3787, 0.7794], ["O", 0.2012, 0.7707, 0.2438], ["Y", 0.7243, 0.4118, 0.2218], ["Y", 0.1859, 0.419, 0.5756], ["O", 0.113, 0.5158, 0.4268], ["O", 0.5071, 0.1058, 0.1408], ["O", 0.1976, 0.0905, 0.6518], ["Y", 0.5519, 0.7106, 0.8462], ["Y", 0.0308, 0.6634, 0.5339], ["Y", 0.5165, 0.4316, 0.4908], ["O", 0.8366, 0.9673, 0.415], ["O", 0.9087, 0.0428, 0.9382], ["O", 0.4589, 0.8177, 0.9963], ["Y", 0.1228, 0.1499, 0.3348], ["In", 0.2431, 0.6125, 0.3263], ["O", 0.9882, 0.6386, 0.8685], ["O", 0.483, 0.8556, 0.2637], ["O", 0.993, 0.1458, 0.459], ["O", 0.3879, 0.6102, 0.1769], ["O", 0.3685, 0.3254, 0.0933], ["In", 0.0318, 0.1785, 0.631], ["O", 0.0308, 0.4285, 0.9884], ["In", 0.8228, 0.1657, 0.4057], ["In", 0.0054, 0.4315, 0.295], ["O", 0.7604, 0.2336, 0.5563], ["In", 0.3831, 0.4709, 0.8034], ["O", 0.1878, 0.1801, 0.998], ["In", 0.3307, 0.1335, 0.1058], ["O", 0.6451, 0.351, 0.047], ["O", 0.7651, 0.8128, 0.9126], ["O", 0.6115, 0.3792, 0.662], ["Y", 0.5642, 0.1834, 0.9683], ["O", 0.1973, 0.88, 0.9126], ["O", 0.3737, 0.967, 0.4897], ["Y", 0.8341, 0.9274, 0.0685], ["O", 0.5454, 0.3804, 0.2875], ["O", 0.2618, 0.9626, 0.125], ["O", 0.412, 0.5959, 0.4172], ["O", 0.6331, 0.0063, 0.5742], ["Y", 0.1643, 0.7128, 0.8127], ["O", 0.1284, 0.5776, 0.6782], ["O", 0.6403, 0.5839, 0.1969], ["In", 0.695, 0.6772, 0.5659], ["O", 0.4633, 0.3121, 0.8502], ["O", 0.4908, 0.2376, 0.4808], ["In", 0.5614, 0.9289, 0.1092], ["O", 0.8814, 0.5312, 0.1995], ["O", 0.1446, 0.9623, 0.3973], ["O", 0.2246, 0.7305, 0.4935], ["Y", 0.0961, 0.0181, 0.0074], ["O", 0.1913, 0.6393, 0.9816], ["O", 0.5443, 0.9062, 0.8034], ["Y", 0.6529, 0.4156, 0.8466], ["O", 0.6831, 0.5132, 0.4782]]}, "run_times": ["r²SCAN and HSE06 on the channel's crystal in our DFT code (4 atoms): 11 s on 16 vCPUs (Intel Xeon).", "melt, quench and vibrations of the glass with PET-MAD, 6 runs (105 atoms): 1,667 to 2,089 s each on 4 vCPUs (AMD EPYC).", "r²SCAN relaxation of the glass in our DFT code, 6 runs (105 atoms): 110 to 444 s each on 16 vCPUs (AMD EPYC, Intel Xeon).", "levels of the glass in our DFT code, once with HSE06 and twice with dielectric-dependent PBE0, 6 runs (105 atoms): 221 to 501 s each on 16 vCPUs (AMD EPYC, Intel Xeon).", "melt and quench of the insulator on the channel with PET-MAD, 10 runs (287 atoms): 706 to 2,665 s each on 16 vCPUs (AMD EPYC, Intel Xeon).", "r²SCAN relaxation of the stack in our DFT code, 10 runs (377 atoms): 378 to 695 s each on 16 vCPUs (AMD EPYC)."]}